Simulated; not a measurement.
{"formula": "C11H9NO2Se", "space_group": "P-1", "property": "Bader charges", "method": {"name": "r²SCAN+rVV10, with Bader's analysis of the density", "program": "our DFT code", "known_error": "In our tests on over 100 crystals, our DFT code's and VASP's mean charges of an element differed by 0.01 e in the median, and by about 0.3 e at most, in perchlorates, where our DFT code's match a calculation with all the electrons."}, "notes": ["Sites are numbered by element in the order of the structure's list, and are given only where an element's atoms differ by 0.05 e or more.", "A Bader charge is not an oxidation state: in a salt it's usually smaller, and in an alloy it also counts how the atoms share the space.", "Our own script averages the atoms' charges, and gives any maximum of the density on a bond between two like atoms of a non-metal or metalloid to those atoms.", "The remaining notes are on the crystal's structure and ground state.", "In a crystal of molecules, the gap in r²SCAN+rVV10 was typically 35 to 45% narrower than by G₀W₀ in our tests."], "values": {"mean_charges_e": {"C": 0.04, "H": 0.1, "O": -1.06, "N": -1.3, "Se": 2.06}, "charges_of_unlike_sites_e": {"C1": -0.02, "C2": -0.3, "C3": -0.01, "C4": -0.02, "C5": -0.02, "C6": -0.03, "C7": -0.02, "C8": -0.04, "C9": -0.01, "C10": 0.37, "C11": 0.53, "H1": 0.1, "H2": 0.14, "H3": 0.12, "H4": 0.12, "H5": 0.06, "H6": 0.07, "H7": 0.15, "H8": 0.06, "H9": 0.13}, "mean_basin_volumes_Å3": {"C": 11.2, "H": 6.1, "O": 19.3, "N": 16.4, "Se": 11.6}}, "structure": {"cell": {"a": 6.042, "b": 7.715, "c": 11.147, "alpha": 80.52, "beta": 82.81, "gamma": 75.66}, "sites": [["C", "2i", 0.0351, 0.2598, 0.0989], ["C", "2i", 0.0924, 0.7548, 0.1264], ["C", "2i", 0.1359, 0.1764, 0.8958], ["C", "2i", 0.1977, 0.184, 0.0107], ["C", "2i", 0.1925, 0.6732, 0.9262], ["C", "2i", 0.2388, 0.6174, 0.6091], ["C", "2i", 0.2587, 0.6806, 0.0399], ["C", "2i", 0.3204, 0.7729, 0.5997], ["C", "2i", 0.3818, 0.4506, 0.6467], ["C", "2i", 0.4015, 0.5449, 0.3282], ["C", "2i", 0.4571, 0.2418, 0.3719], ["H", "2i", 0.0866, 0.2649, 0.1876], ["H", "2i", 0.0666, 0.6244, 0.5876], ["H", "2i", 0.2128, 0.905, 0.5721], ["H", "2i", 0.2618, 0.1181, 0.8264], ["H", "2i", 0.3189, 0.6166, 0.8567], ["H", "2i", 0.3733, 0.1284, 0.0326], ["H", "2i", 0.3276, 0.3253, 0.6536], ["H", "2i", 0.4362, 0.631, 0.06], ["H", "2i", 0.3886, 0.1233, 0.3762], ["O", "2i", 0.0401, 0.1955, 0.6235], ["O", "2i", 0.3385, 0.9269, 0.2627], ["N", "2i", 0.3174, 0.4012, 0.3355], ["Se", "2i", 0.1876, 0.7753, 0.2808]], "relaxed_in": "r²SCAN+rVV10", "starting_structure": "a measured one from the Crystallography Open Database"}, "ground_state": {"method": "r²SCAN+rVV10", "program": "our DFT code", "energy_above_hull_meV_per_atom": 368, "magnetic_order": "none"}, "run_times": {"this_property": ["Our DFT code, r²SCAN+rVV10 single point with Bader charges (48 atoms, 90 k-points): 43 s on 16 vCPUs (Intel Xeon)."]}}